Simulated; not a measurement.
{"material": "CaPb₃ on diamond(001)", "family": "contacts to diamond", "design": {"semiconductor": "diamond", "face": "(001)", "contact": "CaPb3", "termination": null}, "name": "CaPb₃ on diamond(001)", "semiconductor": "diamond", "semiconductor_face": "(001)", "contact": "CaPb3", "contact_structure": "relaxed from COD 5910096", "contact_space_group": "Pm-3m", "spin": "none, so any magnetic order is left out", "terminating_element": null, "segregated_element": null, "method": "Periodic cells of alternating semiconductor and contact, each with two interfaces and its own orientation of the contact, which takes the strain. The learned potential PET-MAD chose each cell's endings and arrangement. Our DFT code then relaxed all but the semiconductor's middle in r²SCAN (PAW, 480 eV). A barrier joins r²SCAN's Fermi level to the bulk's HSE06 band edges through the electrostatic potential in that middle, with spin–orbit coupling in the valence edge. It and the interface energy are means of the cell's two interfaces. The interface energy is against the bulk semiconductor and the strained contact, whose strain energy is the learned potential's, at the chemical potentials given, which are in the middle of any range that is left free, and against the pure element for any added atoms. That with no reservoir has each cell at the potentials that favour it least, of those that the two crystals allow. A relaxation has settled once its forces are under 0.12 eV/Å and the next step promises under 0.03 eV, or once they are under 0.35 eV/Å and two steps have gained under 0.03 eV.", "check_against_measurements": {"summary": "This method failed its comparison with measurements on such contacts. Against published hole barriers of 38 contacts on bare or terminated diamond, it was 0.62 eV off (root mean square), and 0.31 eV too high on average. The difference between two contacts or terminations was 0.66 eV off, which ties with the 0.67 eV of predicting none. Compounds and interface energies are unchecked. That comparison came before terminated faces were made to keep their order, and a rerun of most of those cases was no better. The calculated gap is 5.30 eV, against a measured 5.47 (as quoted by Baumann and Nemanich, Journal of Applied Physics 83, 2072, 1998). So these values are this method's, and aren't known to be a real contact's.", "properties": {}}, "notes": ["with one cell, the barrier is that of the arrangement found, and another search could give a different one", "every interface is clean and at 0 K; the search lets the outer 3 to 4 Å of each crystal mix, which for a reactive metal can take up most or all of the contact, as that may be only 11 Å thick", "the search is short and can miss the lowest arrangement, and the barriers have no image lowering or band bending", "the k-mesh is shifted to leave out the zone's centre, so states at a band's very edge aren't sampled; a negative barrier means that the Fermi level lies in the band, and its size is rough", "VASP supplied the band edges' small steps from the k-mesh to the true extrema, and the spin–orbit shift"], "electron_barrier_eV": 4.53, "hole_barrier_eV": 0.76, "hse06_band_gap_eV": 5.3, "interface_energy_J_per_m2": 4.05, "interface_energy_with_no_reservoir_J_per_m2": 4.22, "values_are": "means over the cells", "cells_without_a_result": 0, "barrier_standard_error_eV": 0.14, "barrier_standard_error_is": "from the 0.14 eV by which such a contact's cells usually scatter", "chemical_potentials_against_the_elements_eV": {"C": 0.0, "Ca": -0.8, "Pb": -0.27}, "cells": [{"contact_face": "(100)", "contact_strains_percent": [2.5, 2.5], "area_angstrom2": 25.4, "formula": "C88Ca4Pb10", "electron_barrier_eV": 4.53, "hole_barrier_eV": 0.76, "interface_energy_J_per_m2": 4.05, "k_mesh": [6, 6, 1], "largest_force_eV_per_angstrom": 0.328, "relaxation_settled": true, "thickest_mixed_layer_angstrom": 0.0, "contact_atoms": 14, "contact_atoms_over_3.6_angstrom_from_the_semiconductors": 10, "structure_from_the_learned_potential": {"lattice_angstrom": [[5.035, 0.0, 0.0], [0.0, 5.035, 0.0], [1.262, -0.018, 37.088]], "species": ["Pb", "Pb", "Ca", "Pb", "C", "C", "C", "C", "C", "C", "C", "C", "C", "C", "C", "C", "C", "C", "C", "C", "C", "C", "C", "C", "C", "C", "C", "C", "C", "C", "C", "C", "C", "C", "C", "C", "C", "C", "C", "C", "C", "C", "C", "C", "C", "C", "C", "C", "C", "C", "C", "C", "C", "C", "C", "C", "C", "C", "C", "C", "C", "C", "C", "C", "C", "C", "C", "C", "C", "C", "C", "C", "C", "C", "C", "C", "C", "C", "C", "C", "C", "C", "C", "C", "C", "C", "C", "C", "C", "C", "C", "C", "Pb", "Ca", "Pb", "Pb", "Ca", "Pb", "Pb", "Pb", "Ca", "Pb"], "cartesian_positions_angstrom": [[3.77, 2.523, -14.235], [1.256, 0.033, -14.229], [1.262, 2.558, -11.816], [3.774, 0.036, -11.452], [5.024, 3.318, -9.704], [2.543, 1.73, -9.707], [5.025, 1.728, -9.706], [2.542, 3.325, -9.712], [1.267, 3.696, -8.938], [1.266, 1.354, -8.938], [3.78, 3.671, -8.892], [3.784, 1.373, -8.892], [1.265, 0.007, -8.114], [3.783, 5.038, -8.097], [1.259, 2.527, -7.912], [3.777, 2.523, -7.88], [5.04, 0.002, -7.176], [2.526, -0.002, -7.178], [5.041, 2.519, -7.058], [2.513, 2.523, -7.058], [2.515, 3.795, -6.225], [0.002, 1.244, -6.223], [0.004, 3.793, -6.228], [2.514, 1.244, -6.227], [3.778, 3.792, -5.34], [1.259, 3.791, -5.337], [3.776, 1.24, -5.338], [1.258, 1.241, -5.334], [3.775, 2.516, -4.457], [1.26, 2.517, -4.452], [3.777, -0.001, -4.442], [1.259, 5.034, -4.439], [2.518, 2.518, -3.561], [2.518, 0.0, -3.561], [0.0, 2.518, -3.561], [0.0, 0.0, -3.561], [2.518, 3.777, -2.67], [2.518, 1.259, -2.67], [0.0, 3.777, -2.67], [0.0, 1.259, -2.67], [3.777, 1.259, -1.78], [3.777, 3.777, -1.78], [1.259, 1.259, -1.78], [1.259, 3.777, -1.78], [3.777, 2.518, -0.89], [3.777, 5.036, -0.89], [1.259, 2.518, -0.89], [1.259, 5.036, -0.89], [0.0, 0.0, 0.0], [0.0, 2.518, 0.0], [2.518, 0.0, 0.0], [2.518, 2.518, 0.0], [0.0, 1.259, 0.89], [0.0, 3.777, 0.89], [2.518, 1.259, 0.89], [2.518, 3.777, 0.89], [1.259, 3.777, 1.78], [1.259, 1.259, 1.78], [3.777, 3.777, 1.78], [3.777, 1.259, 1.78], [1.259, 0.0, 2.67], [1.259, 2.518, 2.67], [3.777, 0.0, 2.67], [3.777, 2.518, 2.67], [2.518, 2.518, 3.561], [2.518, 0.0, 3.561], [5.036, 2.518, 3.561], [5.036, 0.0, 3.561], [2.517, 1.242, 4.448], [2.515, 3.792, 4.449], [-0.001, 1.244, 4.452], [-0.007, 3.792, 4.452], [3.77, 1.245, 5.337], [1.264, 1.238, 5.333], [3.767, 3.79, 5.337], [1.259, 3.79, 5.337], [3.768, 2.519, 6.175], [1.255, 2.511, 6.167], [3.767, 5.034, 6.286], [1.253, 0.002, 6.287], [5.033, 2.516, 7.005], [2.507, 2.513, 7.022], [5.027, 0.002, 7.206], [2.512, 5.028, 7.232], [5.029, 1.366, 8.01], [5.028, 3.671, 8.009], [2.512, 3.675, 8.053], [2.511, 1.35, 8.046], [1.238, 1.713, 8.818], [1.233, 3.304, 8.825], [3.792, 3.311, 8.828], [3.786, 1.717, 8.818], [5.03, 0.004, 10.58], [2.513, 2.517, 10.933], [2.526, 0.003, 13.343], [5.03, 2.513, 13.348], [2.512, 2.522, 15.698], [5.033, 0.0, 15.664], [2.52, 0.007, 18.101], [5.026, 2.508, 18.102], [2.51, 2.525, 20.506], [5.03, 0.002, 20.541]]}, "structure_relaxed_in_r2scan": {"lattice_angstrom": [[5.035, 0.0, 0.0], [0.0, 5.035, 0.0], [1.252, -0.002, 36.95]], "species": ["Pb", "Pb", "Ca", "Pb", "C", "C", "C", "C", "C", "C", "C", "C", "C", "C", "C", "C", "C", "C", "C", "C", "C", "C", "C", "C", "C", "C", "C", "C", "C", "C", "C", "C", "C", "C", "C", "C", "C", "C", "C", "C", "C", "C", "C", "C", "C", "C", "C", "C", "C", "C", "C", "C", "C", "C", "C", "C", "C", "C", "C", "C", "C", "C", "C", "C", "C", "C", "C", "C", "C", "C", "C", "C", "C", "C", "C", "C", "C", "C", "C", "C", "C", "C", "C", "C", "C", "C", "C", "C", "C", "C", "C", "C", "Pb", "Ca", "Pb", "Pb", "Ca", "Pb", "Pb", "Pb", "Ca", "Pb"], "cartesian_positions_angstrom": [[3.778, 2.516, -14.138], [1.286, 0.004, -14.14], [1.262, 2.52, -11.725], [3.766, 0.004, -11.394], [5.021, 3.336, -9.721], [2.534, 1.701, -9.717], [5.019, 1.716, -9.71], [2.535, 3.333, -9.718], [1.259, 3.695, -8.934], [1.259, 1.345, -8.929], [3.779, 3.679, -8.911], [3.777, 1.364, -8.901], [1.259, 0.002, -8.121], [3.784, 5.036, -8.108], [1.258, 2.521, -7.919], [3.777, 2.526, -7.894], [5.042, 0.005, -7.177], [2.52, 0.008, -7.186], [5.039, 2.517, -7.062], [2.513, 2.521, -7.066], [2.518, 3.799, -6.236], [0.003, 1.246, -6.222], [0.005, 3.794, -6.23], [2.517, 1.247, -6.232], [3.777, 3.792, -5.349], [1.264, 3.793, -5.345], [3.774, 1.245, -5.341], [1.264, 1.248, -5.339], [3.775, 2.522, -4.457], [1.259, 2.523, -4.453], [3.777, -0.002, -4.448], [1.259, 5.036, -4.446], [2.518, 2.518, -3.561], [2.518, 0.0, -3.561], [0.0, 2.518, -3.561], [0.0, 0.0, -3.561], [2.518, 3.777, -2.67], [2.518, 1.259, -2.67], [0.0, 3.777, -2.67], [0.0, 1.259, -2.67], [3.777, 1.259, -1.78], [3.777, 3.777, -1.78], [1.259, 1.259, -1.78], [1.259, 3.777, -1.78], [3.777, 2.518, -0.89], [3.777, 5.036, -0.89], [1.259, 2.518, -0.89], [1.259, 5.036, -0.89], [0.0, 0.0, 0.0], [0.0, 2.518, 0.0], [2.518, 0.0, 0.0], [2.518, 2.518, 0.0], [0.0, 1.259, 0.89], [0.0, 3.777, 0.89], [2.518, 1.259, 0.89], [2.518, 3.777, 0.89], [1.259, 3.777, 1.78], [1.259, 1.259, 1.78], [3.777, 3.777, 1.78], [3.777, 1.259, 1.78], [1.259, 0.0, 2.67], [1.259, 2.518, 2.67], [3.777, 0.0, 2.67], [3.777, 2.518, 2.67], [2.518, 2.518, 3.561], [2.518, 0.0, 3.561], [5.036, 2.518, 3.561], [5.036, 0.0, 3.561], [2.518, 1.241, 4.45], [2.516, 3.793, 4.45], [0.001, 1.246, 4.453], [0.003, 3.791, 4.453], [3.775, 1.246, 5.338], [1.262, 1.243, 5.34], [3.775, 3.792, 5.338], [1.263, 3.791, 5.342], [3.772, 2.518, 6.177], [1.262, 2.516, 6.177], [3.769, 5.038, 6.292], [1.26, -0.0, 6.297], [5.035, 2.518, 7.008], [2.517, 2.519, 7.033], [5.03, 0.004, 7.214], [2.517, 5.034, 7.233], [5.036, 1.358, 8.019], [5.04, 3.681, 8.018], [2.525, 3.696, 8.048], [2.516, 1.34, 8.046], [1.241, 1.707, 8.83], [1.247, 3.329, 8.831], [3.8, 3.328, 8.834], [3.793, 1.7, 8.83], [5.03, -0.0, 10.503], [2.52, 2.517, 10.839], [2.537, 0.001, 13.259], [5.034, 2.514, 13.257], [2.517, 2.519, 15.636], [5.039, 0.001, 15.568], [2.537, -0.001, 18.036], [5.036, 2.511, 18.037], [2.516, 2.52, 20.437], [5.037, 0.002, 20.504]]}}], "notes_on_the_results": {"notes": ["the search could add or remove atoms at the chemical potentials given, as if from a reservoir, and the interface energy includes what that gained; had the two crystals been their only source, with pure elements left over, the same cells would give 4.22 J/m², or less if those elements reacted in turn"]}, "run_times": ["structure search with the learned potential PET-MAD (102 atoms): 663 s on 16 vCPUs (AMD EPYC).", "r²SCAN relaxation in our DFT code (102 atoms): 226 s on 16 vCPUs (Intel Xeon).", "r²SCAN single point in our DFT code (102 atoms): 234 s on 16 vCPUs (Intel Xeon)."]}